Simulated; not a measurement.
{"formula": "TiFeNiAl", "space_group": "F-43m", "property": "magnetic ground state among collinear orders", "method": {"name": "r²SCAN", "program": "dft", "known_error": "On metals of V to Ni other than oxides and halides in our tests, it told rightly whether a magnet has a net moment or is an antiferromagnet in 82 of 96, made strong magnets' net moments 14% too large on average, and gave moments to 13 of 22 that have no magnetic order. Its competing phases and elements may have used any of our builds. Put on one zero, their energies agreed within 0.13 meV per atom in nine of ten, but about one magnetic run in fifty ended in another state."}, "notes": ["The moments are spins alone, and a site's is that within a sphere whose radius is about 0.4 of its atom's shortest bond.", "Plain r²SCAN's moments in the antiferromagnetic metals that we tested were about right where the measured ones are large, but 1 to 2 μB too high where those are about 2 μB or less. Plain r²SCAN also gives moments, small or large, to many metals that have no magnetic order."], "caution": "Some of these results are doubtful; see the notes after them.", "values": {"magnetic_order": "antiferromagnetic", "kind_of_order_is_decided_in_this_method": true, "net_moment_μB_per_formula_unit": 0.0, "site_moments_μB": {"Fe": [1.48, -1.48], "Ni": [0.22, -0.22]}, "list_of_orders": [{"order": "the ground state's order (spins opposed in 2/3 of the Fe–Fe pairs at 4.13 Å and none at 5.84 Å)", "energy_meV_per_magnetic_atom": -15.9}, {"order": "parallel spins (1.1 μB on Fe)", "energy_meV_per_magnetic_atom": 0}, {"order": "spins opposed in 2/3 of the Fe–Fe pairs at 4.13 Å and 1/3 at 5.84 Å", "energy_meV_per_magnetic_atom": 29}, {"order": "spins opposed in half of the Fe–Fe pairs at 4.13 Å and all at 5.84 Å", "energy_meV_per_magnetic_atom": 99}]}, "structure": {"cell": {"a": 5.848}, "sites": [["Ti", "4a", 0, 0, 0], ["Fe", "4c", 0.25, 0.25, 0.25], ["Ni", "4d", 0.75, 0.75, 0.75], ["Al", "4b", 0.5, 0.5, 0.5]], "relaxed_in": "r²SCAN", "starting_structure": "a calculated one from the Open Quantum Materials Database"}, "ground_state": {"method": "r²SCAN", "program": "dft", "energy_above_hull_meV_per_atom": 0}, "notes_on_the_results": {"notes": ["By their coarse meshes of k-points, the list's energies can be several meV off.", "Spins are opposed in 2/3 of the Fe–Fe pairs at 4.13 Å and in none at 5.85 Å. The spins form alternating (100) layers, 2.9 Å apart.", "This is the lowest state found from nine collinear starts. The list's distances and energies, per Fe, are from rougher runs with fewer k-points, on the structure relaxed from parallel spins. With the two compared states relaxed and with the full k-points, this state lies 19.8 meV per Fe below parallel spins. The list leaves out the state without moments, which lies at +207."]}}